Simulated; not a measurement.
{"formula": "Al2(CN2)3", "space_group": "R-3c", "property": "point defect", "of": {"defect": "interstitial N"}, "method": {"name": "HSE06 supercell at one k-point, with the atoms held where r²SCAN left them after a search in PBEsol, and corrected for its size", "program": "VASP 6.6.1, with our DFT code for the band gap and the permittivities, and pydefect 0.10.1 for the correction"}, "notes": ["Charges from +1 to −3 were calculated, in a supercell of 88 atoms whose images lie 10.9 Å apart. There, at one mean-value k-point, away from Γ, VASP relaxed 16 defect structures with PBEsol, and then, with r²SCAN, the best at each charge that the defect held. A relaxation stops, often at its first step in the second functional, once it is predicted to gain under 4 meV more in the first or 8 meV in the second, and that gain is counted. One that runs out of steps may have up to 50 meV left. The size correction (after Kumagai and Oba) uses a static permittivity of 5.9 to 14.1 by axis.", "Each charge's spin was chosen at a k-point that splits degenerate levels, and in PBEsol unless another came close there, so a higher one may be the true one. Only its likeliest places were calculated, so a lower one may have been missed. Only the nearest neighbours are listed, so longer bonds may be left out.", "The remaining notes are on the crystal's structure and ground state.", "The gap in r²SCAN is typically 20 to 30% too narrow, by our tests."], "caution": "Some of these results are doubtful; see the notes after them.", "values": {"host_band_gap_eV": 4.17, "stable_charges": null, "transition_levels": [{"charges": "+1/0", "above_valence_band_eV": 0.79, "below_conduction_band_eV": 3.38}, {"charges": "0/-1", "above_valence_band_eV": 2.36, "below_conduction_band_eV": 1.82}, {"charges": "-1/-3", "above_valence_band_eV": 3.23, "below_conduction_band_eV": 0.94}]}, "structure": {"cell": {"a": 5.429, "c": 27.472}, "sites": [["Al", "12c", 0, 0, 0.1652], ["C", "18e", 0.3137, 0, 0.25], ["N", "36f", 0.001, 0.3874, 0.54]], "relaxed_in": "r²SCAN", "starting_structure": "a calculated one from the Alexandria database"}, "ground_state": {"method": "r²SCAN", "program": "our DFT code", "energy_above_hull_meV_per_atom": 70, "magnetic_order": "none"}, "notes_on_the_results": {"notes": ["VASP then ran HSE06 on five of the defect's structures and on the perfect cell, with the atoms held. Those are the states that were stable in r²SCAN or might become so, and the hybrid hasn't tested any other charge. The valence-band top is the perfect cell's highest level, moved by r²SCAN's step from its k-point to the true top, and the gap of 4.2 eV is HSE06's by our DFT code.", "The study in r²SCAN has these doubts. A separate search, for the crystal's doping limits, found this defect lower, with a formation energy at the valence-band top of 2.60 eV at a charge of +3 and 2.84 eV at +2. So which charges are stable isn't settled, nor is any level or energy that this undercuts. The hybrid ran only on its structures, so a level beside a charge of +3 and +2 isn't settled here either.", "As the Fermi level rises through the gap, the defect's charge seems to go from +1 to 0, then −1, then −3. (+1/0) lies 0.79 eV above the valence-band top and 3.38 eV below the conduction-band bottom. (0/−1) lies 2.36 eV above the valence-band top and 1.82 eV below the conduction-band bottom. (−1/−3) lies 3.23 eV above the valence-band top and 0.94 eV below the conduction-band bottom. It takes more than one electron at once (negative U), and there the charge −2 lies 0.26 eV higher.", "Counting from the valence-band top, the study from r²SCAN's energies, in the same gap, has (+1/0) at 0.78 eV; (0/−1) at 2.39 eV; (−1/−3) at 3.36 eV.", "At a charge of −3, it has 3 C at 1.48 Å. At a charge of −1, it has 1 C at 1.27 Å. At a charge of 0, with one unpaired electron and 62% of the atoms' spin on one N, it has 1 C at 1.36 Å and 1 N at 1.47 Å. At a charge of +1, it has 1 N at 1.32 Å and 1 C at 1.42 Å.", "At a charge of +1, HSE06 leaves a force of 1.5 eV/Å, net of any in the perfect cell, on an atom, so that state might gain up to some tenths of an eV by relaxing.", "HSE06 often makes so wide a gap too narrow, by a few tenths of an eV or, in the widest, by over 2 eV, so levels may lie further from one edge or both than is given, and one just inside the true gap may be missed."], "on_the_method": {"known_error": "This sort of defect wasn't checked systematically, but donors' levels deeper than 0.1 eV were 0.3 eV from measured ones on average, and anion vacancies' 0.5 eV."}}, "run_times": {"this_property": ["Our DFT code, r²SCAN single point (22 atoms, 49 k-points): 4 s on 4 vCPUs (AMD EPYC 9R45).", "Our DFT code, HSE06 single point with band energies (22 atoms, 25 k-points, bands at 2 k-points): 28 s on 16 vCPUs (AMD EPYC).", "Our DFT code, r²SCAN single point with band energies (22 atoms, 108 k-points, bands at 4 k-points): 8 s on 4 vCPUs (AMD EPYC).", "Our DFT code, r²SCAN DFPT Γ-point phonons, permittivity and Born charges with their ground state (22 atoms, 49 k-points, further k-points of its own for the field's response): 25 s on 16 vCPUs (AMD EPYC).", "pydefect, finite-size charge corrections, 22 runs: 2 s each on 4 vCPUs (AMD EPYC), summing to 44 s.", "Its runs, timed or not, include those on the perfect crystal, and the semilocal search for the defect's structures."]}}